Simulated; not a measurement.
{"formula": "RbKGeSe3", "space_group": "P-1", "property": "relaxed structure and formation energy", "method": {"name": "r²SCAN+rVV10", "program": "dft"}, "notes": ["A learned potential took the relaxation's first steps, and DFT finished it. No distortion of lower symmetry was looked for, except any that an order of spins or orbitals brings, so the crystal may be unstable against one.", "The hull is built from a list of measured and predicted phases of these elements, in the same method. Most of those were relaxed by a learned potential and then loosely by DFT, which in a few left the potential's cell as it was.", "A label such as Se1 counts that element's sites, in the structure's order.", "The formation energy is relative to bcc Rb, bcc K, diamond Ge and trigonal Se.", "The gap in r²SCAN+rVV10 is typically 20 to 30% too narrow, by our tests."], "structure": {"cell": {"a": 6.984, "b": 7.836, "c": 8.643, "alpha": 87.66, "beta": 70.26, "gamma": 61.37}, "sites": [["Rb", "2i", 0.1123, 0.0521, 0.1834], ["K", "2i", 0.2895, 0.3008, 0.6258], ["Ge", "2i", 0.4254, 0.4402, 0.1895], ["Se", "2i", 0.1943, 0.6784, 0.4189], ["Se", "2i", 0.2425, 0.5247, -0.0202], ["Se", "2i", 0.4494, 0.8822, 0.7694]], "relaxed_in": "r²SCAN+rVV10", "before_relaxation": {"source": "a calculated one from the Open Quantum Materials Database", "space_group": "P-1", "cell": {"a": 7.137, "b": 7.787, "c": 9.084, "alpha": 86.46, "beta": 67.09, "gamma": 63.88}, "sites": [["Rb", "2i", 0.1156, 0.0587, 0.1772], ["K", "2i", 0.2757, 0.3018, 0.6172], ["Ge", "2i", 0.4348, 0.4429, 0.1869], ["Se", "2i", 0.2221, 0.6799, 0.4099], ["Se", "2i", 0.2357, 0.5155, 0.0045], ["Se", "2i", 0.4497, 0.8789, 0.7682]]}}, "values": {"formation_energy_eV_per_atom": -1.018, "energy_above_hull_meV_per_atom": 0, "cohesive_energy_eV_per_atom": 3.34, "band_gap_eV": 1.9, "gap_is_direct": false, "least_direct_gap_eV": 1.98, "density_g_per_cm3": 3.73, "volume_Å3_per_atom": 32.21, "magnetic_order": "none", "dimensions_of_bonding": 3, "is_polar": false, "nearest_neighbours_Å": {"Ge–Se": 2.3, "K–Se": 3.26, "Rb–Se": 3.43}, "neighbours": {"Rb": "7 Se (6 at 3.43 to 3.64 and 1 at 4.11 Å) [2 more Se at 4.39 to 4.41 Å]", "K": "7 Se at 3.26 to 3.77 Å", "Ge": "4 Se (2 at 2.30, 1 at 2.42 and 1 at 2.45 Å) [GeSe₄ tetrahedron, angles 94 to 118°]", "Se1": "1 Ge at 2.30 Å, 3 K (1 at 3.30, 1 at 3.46 and 1 at 3.58 Å) and 2 Rb at 3.43 and 3.49 Å", "Se2": "2 Ge at 2.42 and 2.45 Å (86° apart), 2 K at 3.43 and 3.77 Å and 2 Rb at 3.64 and 4.11 Å", "Se3": "1 Ge at 2.30 Å, 2 K at 3.26 and 3.28 Å and 3 Rb (1 at 3.44, 1 at 3.49 and 1 at 3.58 Å)"}, "shortest_distances_of_other_pairs_Å": {"Ge–Ge": 3.33, "K–Ge": 3.82}, "lowest_mixture_of_other_formulas": [{"formula": "K2GeSe3", "space_group": "P-1", "share_of_atoms": 0.5, "formation_energy_eV_per_atom": -1.009, "structure_is_from": "the Materials Project"}, {"formula": "Rb2GeSe3", "space_group": "C2/m", "share_of_atoms": 0.5, "formation_energy_eV_per_atom": -1.026, "structure_is_from": "the Materials Project"}], "energy_above_that_mixture_meV_per_atom": -1}, "notes_on_the_results": {"notes": ["Through its 4 Se, Ge shares an edge with 1 Ge. That count leaves out Rb and K.", "Another structure of this formula, one from OQMD in space group C2/m, is level with the crystal, and has nearly the same volume.", "No moments survive from a start with parallel spins.", "The band gap is indirect, from Γ to the zone-boundary point k = (0, 0.5, 0). The least direct gap lies at the zone-boundary point k = (0, 0.5, 0). Here k is in the reciprocal axes of the conventional cell."], "on_the_method": {"known_error": "On compounds with a large volume per atom in our tests, it missed measured formation enthalpies by 0.06 eV per atom and volumes by 1.7% on average. Its competing phases and elements may have used any of our builds. Put on one zero, their energies agreed within 0.13 meV per atom in nine of ten, but about one magnetic run in fifty ended in another state."}}, "run_times": {"relaxation_and_ground_state": ["The learned potential PET-MAD, first guess at the structure, which DFT may not use (12 atoms): 9 s on 4 vCPUs (AMD EPYC).", "r²SCAN+rVV10 single point, 2 runs (12 atoms): 9 s (36 k-points, spin-polarised) and 13 s (120 k-points) on 16 vCPUs (AMD EPYC).", "r²SCAN+rVV10 relaxation (12 atoms, 36 k-points, 8 steps): 13 s on 16 vCPUs (AMD EPYC).", "r²SCAN+rVV10 single point with band energies, 3 runs (12 atoms, 36 k-points): from 7 s (bands at 52 k-points) to 11 s (bands at 105 k-points) on 16 vCPUs (AMD EPYC), summing to 25 s.", "Together these used 17 vCPU-minutes."]}}